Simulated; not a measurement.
{"formula": "Sr(H2PO4)2", "space_group": "P1", "property": "relaxed structure and formation energy", "method": {"name": "r²SCAN+rVV10", "program": "dft", "known_error": "On layered crystals in our tests, it missed measured formation enthalpies by 0.08 eV per atom and volumes by 1.9% on average. Its competing phases and elements may have used any of our builds. Put on one zero, their energies agreed within 0.13 meV per atom in nine of ten, but about one magnetic run in fifty ended in another state."}, "notes": ["A learned potential took the relaxation's first steps, and DFT finished it. No distortion of lower symmetry was looked for, except any that an order of spins or orbitals brings, so the crystal may be unstable against one.", "The hull is built from a list of measured and predicted phases of these elements, in the same method. Most of those were relaxed by a learned potential and then loosely by DFT, which in a few left the potential's cell as it was.", "The formation energy leaves out zero-point energy, which matters with so much hydrogen.", "A label such as Sr1 counts that element's sites, in the structure's order.", "The gap in r²SCAN+rVV10 is typically 20 to 30% too narrow, by our tests."], "values": {"formation_energy_eV_per_atom": -2.128, "energy_above_hull_meV_per_atom": 0, "cohesive_energy_eV_per_atom": 4.87, "band_gap_eV": 6.33, "gap_is_direct": false, "least_direct_gap_eV": 6.4, "density_g_per_cm3": 2.97, "volume_Å3_per_atom": 10.5, "magnetic_order": "none", "dimensions_of_bonding": 3, "is_polar": true, "nearest_neighbours_Å": {"H–O": 0.98, "P–O": 1.5, "Sr–O": 2.49}, "neighbours": {"Sr1 and Sr2": "8 O at 2.49 to 2.82 Å", "H1 and H3": "1 O at 0.98 to 0.99 Å, facing 1 O at 1.81 to 1.82 Å (O–H···O 160°)", "H2 and H6": "2 O (1 at 1.05 to 1.06 and 1 at 1.37 to 1.41 Å) (178° apart)", "H4, H5, H7 and H8": "1 O at 0.99 to 1.01 Å, facing 1 O at 1.58 to 1.67 Å (O–H···O 163 to 174°)", "P1, P2, P3 and P4": "4 O at 1.50 to 1.61 Å", "O1": "1 H at 1.41 Å and 1 P at 1.52 Å", "O2, O5, O11 and O12": "1 P at 1.50 Å and 2 Sr at 2.53 to 2.59 Å", "O3, O4, O8, O13 and O15": "1 H at 0.98 to 1.06 Å, 1 P at 1.56 to 1.61 Å and 1 Sr at 2.58 to 2.82 Å", "O6, O9 and O14": "1 H at 0.99 to 1.05 Å and 1 P at 1.56 to 1.59 Å", "O7 and O16": "1 P at 1.51 Å and 1 Sr at 2.49 to 2.50 Å", "O10": "1 H at 1.37 Å, 1 P at 1.52 Å and 1 Sr at 2.54 Å"}, "shortest_distances_of_other_pairs_Å": {"Sr–Sr": 3.94}, "lowest_mixture_of_other_formulas": [{"formula": "(H3PO4)2·H2O", "space_group": "P2_1/c", "share_of_atoms": 0.543, "formation_energy_eV_per_atom": -1.559, "structure_is_from": "the Materials Project"}, {"formula": "SrHPO4", "space_group": "Pbca", "share_of_atoms": 0.267, "formation_energy_eV_per_atom": -2.655, "structure_is_from": "the Materials Project"}, {"formula": "Sr3P4O13", "space_group": "P-1", "share_of_atoms": 0.191, "formation_energy_eV_per_atom": -2.942, "structure_is_from": "the Materials Project"}], "energy_above_that_mixture_meV_per_atom": -14}, "measured": ["Measured on Sr(H2PO4)2 (phase not stated): formation enthalpy -749.2 kcal/mol, or -2.166 eV/atom (298 K).", "Measured on Sr(H2PO4)2 (phase not stated): formation enthalpy -749.2 kcal/mol (298 K)."], "structure": {"cell": {"a": 5.755, "b": 7.629, "c": 8.209, "alpha": 108.67, "beta": 109.47, "gamma": 94.44}, "sites": [["Sr", "1a", 0, 0, 0], ["Sr", "1a", 0.3603, 0.6051, 0.8311], ["H", "1a", 0.04, 0.1701, 0.6454], ["H", "1a", 0.2023, 0.8244, 0.4341], ["H", "1a", 0.3289, 0.435, 0.1909], ["H", "1a", 0.4263, 0.2847, 0.4232], ["H", "1a", 0.6069, 0.9786, 0.486], ["H", "1a", 0.6953, 0.3234, 0.925], ["H", "1a", 0.7711, 0.6207, 0.347], ["H", "1a", 0.9369, 0.3185, 0.4085], ["P", "1a", 0.017, 0.5701, 0.1187], ["P", "1a", 0.3569, 0.0396, 0.725], ["P", "1a", 0.6744, 0.0472, 0.2666], ["P", "1a", 0.69, 0.5555, 0.5648], ["O", "1a", 0.0242, 0.6556, 0.3149], ["O", "1a", 0.1346, 0.7049, 0.0552], ["O", "1a", 0.1533, 0.393, 0.1008], ["O", "1a", 0.2159, 0.2137, 0.7345], ["O", "1a", 0.2291, 0.9011, 0.7792], ["O", "1a", 0.3383, 0.9499, 0.52], ["O", "1a", 0.4384, 0.1268, 0.2399], ["O", "1a", 0.4531, 0.4058, 0.5291], ["O", "1a", 0.6172, 0.5886, 0.374], ["O", "1a", 0.6303, 0.1306, 0.8471], ["O", "1a", 0.6708, 0.878, 0.109], ["O", "1a", 0.6924, 0.7249, 0.7219], ["O", "1a", 0.7393, 0.4735, 0.9827], ["O", "1a", 0.7554, 0.0145, 0.4585], ["O", "1a", 0.909, 0.1981, 0.3014], ["O", "1a", 0.9248, 0.4738, 0.5943]], "relaxed_in": "r²SCAN+rVV10", "before_relaxation": {"source": "a guess, made by putting other elements into another crystal's structure, and relaxing or resizing it with learned potentials", "space_group": "P1", "cell": {"a": 5.733, "b": 7.882, "c": 8.497, "alpha": 110.74, "beta": 108.41, "gamma": 94.1}, "sites": [["Sr", "1a", 0, 0, 0], ["Sr", "1a", 0.3675, 0.6101, 0.8261], ["H", "1a", 0.0507, 0.1557, 0.638], ["H", "1a", 0.2131, 0.8273, 0.4391], ["H", "1a", 0.327, 0.4516, 0.1933], ["H", "1a", 0.4397, 0.2925, 0.4202], ["H", "1a", 0.6091, 0.9772, 0.4765], ["H", "1a", 0.7023, 0.3304, 0.9249], ["H", "1a", 0.7781, 0.627, 0.3501], ["H", "1a", 0.932, 0.3159, 0.4073], ["P", "1a", 0.0154, 0.5777, 0.1101], ["P", "1a", 0.3683, 0.0368, 0.73], ["P", "1a", 0.669, 0.0474, 0.263], ["P", "1a", 0.704, 0.5607, 0.5636], ["O", "1a", 0.0136, 0.6711, 0.299], ["O", "1a", 0.1295, 0.7019, 0.0427], ["O", "1a", 0.1574, 0.4077, 0.1], ["O", "1a", 0.2216, 0.2027, 0.7293], ["O", "1a", 0.2389, 0.9069, 0.7846], ["O", "1a", 0.3603, 0.9377, 0.5317], ["O", "1a", 0.4315, 0.1232, 0.2437], ["O", "1a", 0.4677, 0.4129, 0.5257], ["O", "1a", 0.6299, 0.5944, 0.3817], ["O", "1a", 0.6379, 0.1313, 0.8504], ["O", "1a", 0.6652, 0.8828, 0.1033], ["O", "1a", 0.706, 0.7249, 0.723], ["O", "1a", 0.7405, 0.475, 0.9749], ["O", "1a", 0.7532, 0.0151, 0.4462], ["O", "1a", 0.9015, 0.1969, 0.2992], ["O", "1a", 0.9394, 0.4814, 0.586]]}}, "notes_on_the_results": {"notes": ["Through its 8 O, each Sr shares edges with 2 Sr and 1 P, and corners with 6 P. Through their 4 O, P1 and P2 each share corners with 4 Sr. Through their 4 O, P3 and P4 each share an edge with 1 Sr, and corners with 2 Sr.", "The formation energy is relative to fcc Sr (ferromagnetic in r²SCAN+rVV10, unlike the real metal; the moments lower that metal by about 8 meV per Sr atom), H₂ molecules, black P (measured enthalpies usually start from red P or else from white P, which lies higher) and O₂ molecules.", "Another structure of this formula, one built by analogy with a form of BaH₄P₂O₈, in space group Pccn, lies 4 meV per atom above the crystal, which counts as a tie, and has nearly the same volume.", "No moments survive from a start with parallel spins.", "The band gap is indirect, from the zone-boundary point k = (0.5, −0.5, 0) to Γ. The least direct gap lies at Γ. Here k is in the reciprocal axes of the conventional cell."]}, "run_times": {"relaxation_and_ground_state": ["The learned potential PET-MAD, first guess at the structure, which DFT may not use (30 atoms): 38 s on 4 vCPUs (AMD EPYC).", "r²SCAN+rVV10 single point, 2 runs (30 atoms): 13 s (36 k-points, spin-polarised) and 14 s (128 k-points) on 16 vCPUs (AMD EPYC).", "r²SCAN+rVV10 relaxation (30 atoms, 36 k-points, 8 steps): 28 s on 16 vCPUs (AMD EPYC).", "r²SCAN+rVV10 single point with band energies, 3 runs (30 atoms, 36 k-points): from 12 s (bands at 37 k-points) to 22 s (bands at 144 k-points) on 16 vCPUs, summing to 50 s.", "Together these used 31 vCPU-minutes."]}}